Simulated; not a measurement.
{"formula": "Bi14Mo5O36", "space_group": "C2", "property": "Pockels effect", "method": {"name": "r²SCAN perturbation theory for χ⁽²⁾, the Raman tensors, the Born charges and the vibrations at Γ, in a clamped cell at 0 K and at low optical frequency", "program": "The DFT code, with our own scripts for combining those by Veithen, Gonze and Ghosez's formula", "known_error": "The error of these figures isn't known, since our tests against measurement counted no such run."}, "notes": ["Where a cation has a lone pair, as Pb, Bi and Sn can, r²SCAN can greatly overstate the polar distortion, as it did in PbTiO₃ and Sn₂P₂S₆.", "The values leave out spin–orbit coupling."], "caution": "Some of these results are doubtful; see the notes after them.", "values": {"largest_r_pm_per_V": null, "largest_n3r_pm_per_V": null, "largest_n3r_over_the_permittivity_along_the_field_pm_per_V": null}, "structure": {"cell": {"a": 34.482, "b": 5.665, "c": 8.664, "beta": 99.48}, "sites": [["Bi", "4c", 0.0263, 0, 0.327], ["Bi", "4c", 0.0518, 0.5, 0.6067], ["Bi", "4c", 0.1049, 0.4772, 0.2676], ["Bi", "4c", 0.1301, 0.9735, 0.557], ["Bi", "4c", 0.1805, 0.0077, 0.2252], ["Bi", "4c", 0.2101, 0.5616, 0.5322], ["Bi", "4c", 0.2414, 0.0032, 0.8111], ["Mo", "2a", 0, 0.4906, 0], ["Mo", "4c", 0.0813, 0.9862, 0.94], ["Mo", "4c", 0.1611, 0.5157, 0.9007], ["O", "2b", 0, 0.2136, 0.5], ["O", "2b", 0, 0.7106, 0.5], ["O", "4c", 0.0137, 0.3199, 0.8451], ["O", "4c", 0.0393, 0.6707, 0.0896], ["O", "4c", 0.0451, 0.8552, 0.7942], ["O", "4c", 0.0683, 0.1389, 0.1049], ["O", "4c", 0.0733, 0.2666, 0.4287], ["O", "4c", 0.0764, 0.7555, 0.4466], ["O", "4c", 0.1052, 0.1895, 0.8351], ["O", "4c", 0.1181, 0.7768, 0.0165], ["O", "4c", 0.1282, 0.6139, 0.7291], ["O", "4c", 0.1497, 0.2128, 0.3777], ["O", "4c", 0.1525, 0.7272, 0.3924], ["O", "4c", 0.1559, 0.3711, 0.0839], ["O", "4c", 0.1918, 0.3157, 0.819], ["O", "4c", 0.195, 0.7467, 0.9577], ["O", "4c", 0.198, 0.9095, 0.6251], ["O", "4c", 0.2317, 0.7313, 0.3422], ["O", "4c", 0.2329, 0.2142, 0.3064]], "relaxed_in": "r²SCAN", "starting_structure": "a calculated one from the Materials Project"}, "ground_state": {"method": "r²SCAN", "program": "dft", "energy_above_hull_meV_per_atom": 1, "magnetic_order": "none"}, "notes_on_the_results": {"notes": ["This run failed a check, so its figures are only in these notes, as calculated, and aren't given as values. The polar vibrations' springs are so weak, above all that of the one at 34 cm⁻¹, that an error of 0.06 eV/Å² in the force constants could change the result by more than a quarter. That vibration's kinetic energy is 57% Bi, 31% O and 12% Mo.", "The electrons' response keeps r²SCAN's own gap, which is about 2.9 eV on its k-mesh, though a mesh can miss the band edges. The cell is clamped, as above its acoustic resonances, so the part that a piezoelectric strain adds is left out.", "r in pm/V, with its electrons' and its ions' parts in brackets, and x along a, y along b and z normal to both: r₃₂ = +1.43 (+0.21, +1.22), r₁₂ = +0.93 (−0.03, +0.96), r₂₂ = +0.77 (+0.14, +0.64), r₄₃ = +0.52 (+0.21, +0.31), r₆₃ = +0.35 (−0.09, +0.44), r₄₁ = −0.32 (−0.09, −0.23), and the other independent entries are smaller.", "The largest coefficient for any polarisation of the light and direction of the field is 1.44 pm/V, for light polarised along c and a field along b. The clamped permittivity along that field is 41.0.", "Of that coefficient, taken as positive, the electrons give +0.23 pm/V and the ions +1.21. An assumed error of 0.06 eV/Å² in the force constants could change the largest r by about 0.64 pm/V.", "The electrons' refractive index n at low frequency is 2.307 for light polarised at θ = 44° from z and φ = 180° from x; 2.308 along b; 2.320 at θ = 46° from z and φ = 0° from x (x lies along a, and z is normal to a and b). A field E changes the refractive index n by −n³rE/2.", "The product n³r reaches 17.8 pm/V, for about the same light and field as r.", "The ratio of n³r to the clamped permittivity along the field reaches 0.45 pm/V, for light polarised at θ = 30° from z and φ = 76° from x, and a field at θ = 49° from z and φ = 100° from x. There n is 2.313, the clamped permittivity is 35.6, and r is 1.28 pm/V, of which the electrons give +0.24 pm/V and the ions +1.04. An assumed error of 0.06 eV/Å² in the force constants could change the r in the largest n³r over the permittivity by about 0.51 pm/V.", "The remaining notes are on the crystal's structure and ground state.", "Without spin–orbit coupling, a wide gap in r²SCAN of an oxide of Bi is typically within about 10% of the measured edge of absorption."]}, "run_times": {"this_property": ["r²SCAN DFPT Raman tensors and χ⁽²⁾ with their ground state (55 atoms, 15 k-points, further k-points of its own for the field's response): 20 min on 16 vCPUs (AMD EPYC).", "r²SCAN DFPT Γ-point phonons, permittivity and Born charges with their ground state (55 atoms, 25 k-points, further k-points of its own for the field's response): 16 min on 16 vCPUs (AMD EPYC).", "Together these used 9.8 vCPU-hours."]}}